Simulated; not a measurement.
{"formula": "Cu2CdGeSe4", "space_group": "I-42m", "property": "point defect", "of": {"defect": "In on Cd's site"}, "method": {"name": "HSE06 supercell at one k-point, with the atoms held where r²SCAN left them after a search in PBEsol, and corrected for its size", "program": "VASP 6.6.1, with our DFT code for the band gap and the permittivities, and pydefect 0.10.1 for the correction", "known_error": "Twenty donors' levels were 0.13 eV from measured ones on average, but the eight deeper than 0.1 eV were 0.3 off and the worst 1.2."}, "notes": ["A shallow level's depth isn't the hybrid's own, since the model takes its mass and permittivity from the study in r²SCAN.", "The remaining notes are on the crystal's structure and ground state.", "r²SCAN puts Cu's and Ag's filled d levels too high, so such a compound's gap is typically 0.6 to 1.1 eV too narrow, and can close."], "caution": "Some of these results are doubtful; see the notes after them.", "values": {"host_band_gap_eV": 0.85, "stable_charges": [1, 0], "transition_levels": [{"charges": "+1/0", "above_valence_band_eV": 0.85, "below_conduction_band_eV": 0.0, "kind": "shallow donor"}]}, "structure": {"cell": {"a": 5.773, "c": 11.081}, "sites": [["Cu", "4d", 0, 0.5, 0.25], ["Cd", "2a", 0, 0, 0], ["Ge", "2b", 0, 0, 0.5], ["Se", "8i", 0.2307, 0.2307, 0.3648]], "relaxed_in": "r²SCAN", "starting_structure": "a calculated one from the Materials Project"}, "ground_state": {"method": "r²SCAN", "program": "our DFT code", "energy_above_hull_meV_per_atom": 3, "magnetic_order": "none"}, "notes_on_the_results": {"notes": ["Charges from +1 to −1 were calculated, in a supercell of 48 atoms whose images lie 10.7 Å apart. There, at one mean-value k-point, away from Γ, VASP relaxed ten defect structures with PBEsol, and then, with r²SCAN, the best at each charge that the defect held. A relaxation stops, often at its first step in the second functional, once it is predicted to gain under 4 meV more in the first or 8 meV in the second, and that gain is counted. One that runs out of steps may have up to 50 meV left. The size correction (after Kumagai and Oba) uses a static permittivity of 13.2 to 13.5 by axis, from our DFT code's perturbation theory with r²SCAN. That functional gives this crystal a direct gap of only 0.16 eV, so the permittivity is a rough one, from a coarse k-mesh that avoids the points of high symmetry.", "VASP then ran HSE06 on two of the defect's structures and on the perfect cell, with the atoms held. Those are the states that were stable in r²SCAN or might become so, and the hybrid hasn't tested any other charge. The valence-band top is the perfect cell's highest level, moved by r²SCAN's step from its k-point to the true top, and the gap of 0.8 eV is HSE06's by our DFT code.", "As the Fermi level rises through the gap, the defect's charge goes from +1 to 0. (+1/0) is shallow: no deeper state of its electron was found, and a hydrogen-like model with a calculated band mass of 0.082 free-electron masses binds it by under 0.01 eV. No negative state was found to be stable in the gap.", "Counting from the valence-band top, the study from r²SCAN's energies, in the same gap, has (+1/0) shallow, under 0.01 eV from the conduction-band bottom by a hydrogen-like model.", "At a charge of +1, it has 4 Se at 2.62 Å, where Cd had 4 Se at 2.66 Å.", "At a charge of −1 the extra electrons spread widely from each of the search's usual starting structures that settled in PBEsol, whose conduction band lies too low. So three distorted starting structures were relaxed again at a k-point where that band lies 0.20 eV higher. The lowest structure that kept those electrons localised was relaxed in r²SCAN at the usual k-point, and kept them there too.", "With so narrow a gap in r²SCAN the bands are far from parabolic, so the band mass is rough, and so is a shallow level's depth. Only the nearest neighbours are listed, so longer bonds may be left out.", "The remaining notes are on the crystal's structure and ground state.", "An estimate puts this formula's other structure higher. It rests on a stored DFT result in our DFT code's r²SCAN+rVV10, shifted by a fit to the scale of our DFT code's r²SCAN. Only the shift depends on a structure that a learned potential relaxed."]}, "run_times": {"this_property": ["Our DFT code, r²SCAN single point (8 atoms, 75 k-points): 8 s on 4 vCPUs (AMD EPYC).", "Our DFT code, HSE06 single point with band energies, 2 runs (8 atoms, 75 k-points): 41 s (bands at 1 k-point) and 57 s (bands at 3 k-points) on 16 vCPUs (AMD EPYC).", "Our DFT code, HSE06 single point (8 atoms, 75 k-points): 34 s on 16 vCPUs (AMD EPYC).", "Our DFT code, r²SCAN single point with band energies (8 atoms, 5×5×5 k-mesh, bands at 4 k-points): 15 s on 4 vCPUs (AMD EPYC).", "Our DFT code, r²SCAN DFPT permittivity and Born charges with their ground state (8 atoms, 75 k-points): 18 min on 4 vCPUs (AMD EPYC).", "Our DFT code, r²SCAN DFPT Γ-point phonons with their ground state (8 atoms, 75 k-points): 13 min on 16 vCPUs (AMD EPYC).", "pydefect, finite-size charge corrections, 11 runs: 2 to 3 s each on 4 vCPUs, summing to 27 s.", "Its runs, timed or not, include those on the perfect crystal, and the semilocal search for the defect's structures."]}}